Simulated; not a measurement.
{"material": "amorphous As₄₂Ge₁₈Te₄₀", "nominal_atomic_percent": {"As": 42.0, "Ge": 18.0, "Te": 40.0}, "how_its_cells_were_made": "A learned potential (a NEP) cooled 6 melts of about 100 atoms (starting temperature 1200 K) at 0.7 K/ps, under 0.3 GPa, and another, PET-MAD, annealed them. VASP, in r²SCAN+rVV10 without spin, then relaxed each glass's atoms and volume at 0 K. The melts were cooled under a load, which was chosen to bring six trial glasses near their measured densities. So fast a quench leaves more disorder than a real glass has, and the composition may really crystallise or unmix.", "cell": "Number 1 of 6. One cell's values scatter about the glass's.", "atoms_in_the_cell": {"As": 42, "Ge": 18, "Te": 40}, "structure": {"method": "A learned potential's quench, last relaxed in r²SCAN+rVV10 by our DFT code.", "cubic_cell_side_angstrom": 14.616, "positions_angstrom": {"As": [[2.13, 13.76, 12.41], [0.76, 4.63, 7.42], [0.11, 2.54, 14.3], [11.45, 13.72, 11.66], [9.99, 4.81, 12.66], [11.37, 1.33, 13.87], [13.55, 0.98, 12.7], [11.99, 7.95, 5.93], [10.5, 5.31, 4.9], [0.62, 0.39, 0.86], [4.91, 1.81, 6.24], [8.88, 8.88, 9.82], [3.12, 12.85, 2.39], [4.75, 11.19, 13.92], [5.47, 11.59, 7.49], [6.87, 6.73, 12.08], [8.27, 12.95, 9.83], [2.27, 6.51, 7.78], [10.67, 0.92, 10.05], [3.79, 6.23, 5.83], [8.51, 6.38, 13.91], [7.31, 10.81, 9.09], [4.88, 7.22, 13.48], [14.34, 7.87, 5.21], [9.57, 12.09, 11.77], [2.39, 11.88, 14.04], [1.34, 6.5, 11.85], [0.98, 8.53, 7.21], [7.39, 7.28, 8.55], [3.77, 6.74, 11.34], [2.6, 0.82, 2.36], [5.6, 12.38, 11.92], [5.72, 10.15, 10.84], [3.53, 12.84, 10.64], [6.49, 11.48, 5.2], [9.55, 13.03, 1.14], [14.09, 8.11, 9.08], [7.66, 9.09, 11.99], [12.52, 3.0, 0.76], [3.85, 8.7, 5.46], [7.36, 4.61, 0.57], [13.29, 0.13, 2.43]], "Ge": [[2.7, 0.71, 6.45], [7.36, 2.92, 8.98], [0.45, 9.86, 3.41], [1.05, 8.53, 0.18], [7.6, 6.04, 2.55], [11.22, 0.97, 4.22], [11.75, 14.0, 8.48], [9.01, 3.4, 4.37], [12.02, 10.12, 14.35], [12.08, 2.83, 7.13], [0.13, 5.43, 5.22], [3.92, 4.31, 10.9], [4.51, 12.81, 4.43], [6.2, 9.04, 4.86], [11.83, 13.94, 0.63], [4.05, 0.5, 9.86], [4.77, 2.11, 11.63], [12.57, 11.87, 5.32]], "Te": [[1.43, 9.92, 12.55], [13.41, 8.68, 1.62], [12.27, 5.21, 13.91], [7.32, 2.3, 11.62], [6.02, 0.34, 8.11], [11.33, 9.74, 4.12], [10.61, 6.7, 10.86], [12.43, 8.62, 12.32], [1.36, 5.96, 14.39], [13.24, 0.4, 6.6], [9.57, 1.85, 6.41], [10.22, 6.31, 2.53], [12.76, 2.42, 10.59], [4.39, 9.21, 7.98], [2.35, 5.34, 3.81], [5.78, 0.5, 4.19], [8.3, 8.2, 6.24], [12.15, 9.52, 8.04], [13.12, 12.44, 10.07], [13.2, 5.67, 8.48], [2.77, 12.73, 6.38], [9.15, 5.28, 8.73], [1.33, 4.08, 10.83], [1.71, 1.09, 8.82], [12.67, 3.76, 4.51], [6.56, 8.43, 2.34], [5.04, 4.3, 8.56], [3.78, 0.84, 13.68], [4.81, 4.91, 0.11], [9.35, 1.88, 2.31], [6.72, 4.61, 4.55], [14.4, 12.55, 3.38], [8.33, 13.66, 13.48], [9.71, 10.45, 0.81], [10.48, 13.07, 4.18], [9.68, 12.63, 7.58], [1.16, 1.49, 4.51], [5.53, 12.81, 1.25], [13.36, 12.28, 13.89], [2.69, 9.29, 2.02]]}}, "density": {"method": "The volume that VASP's r²SCAN+rVV10 gave after the learned potential's quench.", "known_error": "It was about 4% under the measured density in 32 chalcogenide glasses and films.", "g_per_cm3": 5.08}, "thermal_conductivity": {"method": "Calculated by the harmonic theory of Allen and Feldman, in r²SCAN+rVV10 without spin, by our plane-wave PAW DFT code. That relaxed the cell's atoms again at its volume, to 0.003 eV/Å, and found its force constants by perturbation theory, at 300 eV and Γ. They were interpolated to 4×4×4 wavevectors, with the long-ranged forces of the Born charges. A mode's diffusivity sums its couplings to the others by the heat flux, and we gave that sum's delta function a Gaussian's standard deviation of 0.36 meV, which is four spacings of the lower half of the modes. The modes have Bose–Einstein statistics, and the structure is frozen at every temperature. Anharmonicity, the long free paths of sound waves, any electrons' heat and a film's interfaces are left out.", "known_error": "It usually reads low, and it failed its check on changes. For about 35 chalcogenide glasses and films at room temperature, it gave a median of about 0.75 of the measured value, and 0.6 to 1.15 for eight in ten. Most bulk selenides read about 0.7, as did Ge₂Sb₂Te₅, the best-measured film, while one laboratory's films and two Te-rich glasses mostly read high. It followed the changes among bulk Ge–Ga–Se glasses, but among like tellurides it did worse than assuming none. Other temperatures are unchecked, and many such glasses soften or crystallise below 600 K.", "at_300_k_w_per_m_k": 0.136, "along_x_y_and_z_at_300_k_w_per_m_k": [0.114, 0.144, 0.149], "by_temperature_w_per_m_k": {"100 K": 0.125, "150 K": 0.131, "200 K": 0.134, "250 K": 0.135, "300 K": 0.136, "400 K": 0.137, "500 K": 0.137, "600 K": 0.137}}, "dielectric_response": {"method": "Perturbation theory in r²SCAN+rVV10 by our DFT code, on one shifted k-point, with the ions' part from the harmonic modes at Γ. One soft mode can dominate that part in a cell.", "known_error": "These weren't checked against measurements, and defect levels in a quenched cell's gap can inflate them. In 99 chalcogenide cells the electronic constant was a median 6% above that of a method in VASP, and the static one 9%. In this cell, the program warned that the k-points may be too few for this response.", "electronic_dielectric_constant": 15.4, "static_dielectric_constant": 23.5, "mean_born_charges_e": {"As": 0.27, "Ge": 1.79, "Te": -1.09}}, "run_times": ["r²SCAN+rVV10 relaxation, perturbation theory with a field and Allen–Feldman sums in our DFT code (100 atoms): 1,413 s on 16 vCPUs (AMD EPYC)."]}